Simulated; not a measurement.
{"formula": "Ba3ZnON2", "space_group": "P4/mmm", "property": "Seebeck coefficient against doping and temperature", "of": {"carriers": "electrons"}, "method": {"name": "Boltzmann equation at a constant relaxation time, on r²SCAN's bands with spin–orbit coupling", "program": "The DFT code and BoltzTraP2 26.3.1", "known_error": "In our tests on 18 doped crystals with gaps under 1 eV in r²SCAN, it missed 76 measured coefficients by 24 μV/K in the median, and nine in ten by under 100. Our checks add no k-points between the lines that a note describes, so a value can occasionally be off by several times what they show, above all where many bands cross near an edge, as in a supercell."}, "notes": ["The undoped values hang on the gap, and the coefficient above all on the assumption that electrons and holes have the same relaxation time. At 300 K they hold only for a perfect crystal, since a real one's defects can outnumber so few carriers.", "Each mass is that of one parabolic band with as many electrons and the same conductivity or Seebeck coefficient. Those are of the electrons alone, and count the undoped crystal's own among them.", "The values without an axis are for grains of all orientations side by side.", "While one sign of carrier conducts, the coefficient depends on how the relaxation time changes with energy, and not on its length. The second set of values has scattering in proportion to the density of states, which in doped crystals missed measurements by more, nearly always falling short, and sometimes had the wrong sign.", "Doping only moves the Fermi level in the static crystal's bands, which is crude at 10²¹ per cm³. Phonon drag and polarons are left out, and whether the crystal can be so doped or so heated isn't calculated."], "caution": "Some of these results are doubtful; see the notes after them.", "structure": {"cell": {"a": 4.107, "c": 9.167}, "sites": [["Ba", "1a", 0, 0, 0], ["Ba", "2h", 0.5, 0.5, 0.2818], ["Zn", "1b", 0, 0, 0.5], ["O", "1c", 0.5, 0.5, 0], ["N", "2g", 0, 0, 0.3011]], "relaxed_in": "r²SCAN", "starting_structure": "a calculated one from the Materials Project"}, "values": {"net_doping_per_cm3": [1e+18, 1e+19, 1e+20, 1e+21], "seebeck_coefficient_microvolt_per_K": {"300 K": [-495, -302, -132, -39], "600 K": [-524, -396, -208, -74], "900 K": [-179, -354, -260, -104]}, "seebeck_coefficient_with_scattering_by_density_of_states_microvolt_per_K": {"300 K": [-420, -232, -95, -13], "600 K": [-502, -338, -160, -37], "900 K": [-336, -355, -205, -61]}, "seebeck_coefficient_by_axis_microvolt_per_K": {"a": {"300 K": [-501, -308, -139, -49], "600 K": [-470, -407, -220, -87], "900 K": [8, -290, -276, -119]}, "c": {"300 K": [-492, -298, -128, -31], "600 K": [-562, -389, -200, -61], "900 K": [-410, -408, -248, -89]}}, "conductivity_over_relaxation_time_1e18_per_ohm_m_s": {"300 K": [0.047, 0.47, 4.6, 45], "600 K": [0.053, 0.46, 4.6, 45], "900 K": [0.34, 0.59, 4.6, 45]}, "conductivity_over_relaxation_time_by_axis_1e18_per_ohm_m_s": {"a": {"300 K": [0.026, 0.26, 2.7, 32], "600 K": [0.033, 0.28, 2.8, 33], "900 K": [0.28, 0.41, 3.0, 34]}, "c": {"300 K": [0.088, 0.88, 8.5, 71], "600 K": [0.093, 0.84, 8.2, 69], "900 K": [0.46, 0.96, 7.8, 67]}}, "undoped_seebeck_coefficient_microvolt_per_K": {"300 K": -270, "600 K": -178, "900 K": -137}, "undoped_seebeck_coefficient_with_scattering_by_density_of_states_microvolt_per_K": {"300 K": -422, "600 K": -388, "900 K": -323}, "undoped_seebeck_coefficient_by_axis_microvolt_per_K": {"a": {"300 K": 178, "600 K": 94, "900 K": 60}, "c": {"300 K": -761, "600 K": -506, "900 K": -401}}, "undoped_conductivity_over_relaxation_time_1e18_per_ohm_m_s": {"300 K": 1.9e-05, "600 K": 0.022, "900 K": 0.33}, "undoped_conductivity_over_relaxation_time_by_axis_1e18_per_ohm_m_s": {"a": {"300 K": 1.5e-05, "600 K": 0.018, "900 K": 0.28}, "c": {"300 K": 2.7e-05, "600 K": 0.03, "900 K": 0.43}}, "undoped_carriers_of_each_sign_per_cm3": {"300 K": 250000000000000.0, "600 K": 3.2e+17, "900 K": 4.8e+18}, "fermi_level_above_the_conduction_band_bottom_eV": {"300 K": [-0.08, -0.01, 0.08, 0.33], "600 K": [-0.21, -0.09, 0.05, 0.32], "900 K": [-0.25, -0.18, 0.0, 0.31]}, "conductivity_mass_in_electron_masses": {"300 K": [0.6, 0.61, 0.61, 0.62], "600 K": [0.61, 0.61, 0.61, 0.63], "900 K": [0.61, 0.61, 0.62, 0.63]}, "seebeck_mass_in_electron_masses": {"300 K": [1.0, 1.0, 1.1, 1.3], "600 K": [1.1, 1.1, 1.1, 1.3], "900 K": [1.1, 1.1, 1.2, 1.3]}, "highest_power_factor_over_relaxation_time_1e10_W_per_m_K2_s": {"300 K": 8.1, "600 K": 25, "900 K": 48}, "doping_at_that_power_factor_per_cm3": {"300 K": 1e+20, "600 K": 1e+21, "900 K": 9e+20}, "seebeck_coefficient_at_that_power_factor_microvolt_per_K": {"300 K": -122, "600 K": -75, "900 K": -110}, "with_a_coefficient_of_at_least_100_microvolt_per_K": {"highest_power_factor_over_relaxation_time_1e10_W_per_m_K2_s": {"600 K": 24}, "doping_at_that_power_factor_per_cm3": {"600 K": 5e+20}, "seebeck_coefficient_at_that_power_factor_microvolt_per_K": {"600 K": -101}}, "gap_of_these_bands_eV": 0.59}, "ground_state": {"method": "r²SCAN", "program": "dft", "energy_above_hull_meV_per_atom": 9, "magnetic_order": "none"}, "notes_on_the_results": {"notes": ["The undoped crystal's own electrons and holes change the coefficient by 10 μV/K or more up to 10¹⁸ per cm³ at 600 K and up to 10¹⁹ at 900 K, and the second set's often at heavier doping and lower temperature too. Those values hang on the gap, and on giving electrons and holes the same relaxation time. r²SCAN usually makes a gap too narrow. HSE06 gives these bands a gap of 1.21 eV.", "The bands have a gap of 0.59 eV, against a gap of 0.67 eV without spin–orbit coupling.", "Within 0.3 eV of their bottom, the conduction bands have minima at A (one valley), at A (one valley, 0.03 eV higher) and at Γ (one valley, 0.28 eV higher). Valleys with a barrier of under 15 meV between them count as one. Where two bands cross, the interpolation can make the crossing look like a valley.", "The sums count the calculated bands' states within 1.2 eV of the band edges, with BoltzTraP2's limit on the Fermi function's argument (fd._FD_XMAX) set to 60. For the second set, our script finds the mean squared velocity at each energy in bins of 0.005 meV, on up to eight randomly shifted k-meshes.", "BoltzTraP2 interpolated the bands from 584 k-points that symmetry leaves distinct, and misses further points near the edges by about 1 meV. The crystal's lattice planes lie up to 9.2 Å apart, so each k-point near a band edge was put on a line of 16 across the zone, at right angles to those planes. As a check, the sums were repeated with lines of half as many, and with a Fourier series that is smoother from one line to the next, each time with other random shifts. That changes the given tables of Seebeck coefficients and conductivities by 1% or less, with a coefficient's size taken as at least 86 μV/K and at most 500.", "The highest power factor is sought among the dopings of 10¹⁷ to 10²¹ per cm³ that give the coefficient the carriers' own sign, and leave the Fermi level within 0.5 eV of the gap. At 600 K its coefficient is under 100 μV/K in size, so the carriers' own conduction of heat would leave a poor thermoelectric.", "The remaining notes are on the crystal's structure and ground state.", "At its size, the gap in r²SCAN is typically 20 to 40% too narrow, by our tests, and can be under half the real one."]}, "run_times": {"this_property": ["r²SCAN+SOC single point with band energies, 3 runs (7 atoms, 128 k-points): from 8 s (bands at 40 k-points) to 17 s (bands at 113 k-points) on 16 vCPUs (AMD EPYC), summing to 34 s.", "r²SCAN+SOC single point with band energies, 2 runs (7 atoms, 128 k-points, bands at 221 k-points): 1.9 to 2.5 min each on 4 vCPUs (Intel Xeon).", "BoltzTraP2, band interpolation and Boltzmann transport, 3 runs (7 atoms, 6 bands): from 11 s to 15 s (both of those: 584 irreducible k-points) on 4 vCPUs (AMD EPYC), summing to 39 s.", "BoltzTraP2, band interpolation and search for valleys (7 atoms, 6 bands, 148 irreducible k-points): 3 s on 4 vCPUs (Intel Xeon).", "Together these used 30 vCPU-minutes."]}}